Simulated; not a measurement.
{"formula": "La2O3", "space_group": "Ia-3", "property": "a dopant's or impurity's charge states, levels and formation energy", "of": {"defect": "Gd on La's site", "site": ["La", "24d", 0.2789, 0]}, "series": ["Guests on La's site in La2O3 (Ia-3)", "Gd on La's site in different crystals"], "results": {"r²SCAN": {"method": {"name": "r²SCAN supercell at one k-point, searched from several starting structures in PBEsol, corrected for its size, and set against HSE06's band edges, with the energies of the states that are stable or nearly so from a larger supercell of 160 atoms, with the 4f electrons of Gd held in the core, as many as Gd³⁺ has", "program": "VASP 6.6.1 for the supercells and the alignment of the band edges, and our DFT code for the host's permittivities, gap in HSE06 and competing phases, with our own scripts for the search, the relaxations and the size correction", "known_error": "As it's run here, against 16 measured levels of s and p elements on a site (12 in Si or Ge), this method was 0.09 eV off on average, or 7% of the gap (34% at worst), where guessing mid-gap is 31% off. That passed our mark. It gave no value for 2 more. The tests of the method as it's run here weren't blind: the calculation, and our rules for which values count, were refined after results on those cases had been seen, though nothing was fitted to them. Any level at which the 4f shell of Gd gains or loses an electron is missing, and so is any charge that needs one. Localised holes have come out as much as 0.8 eV too deep, which for Zn in Ga₂O₃ was 108% of the measured depth. Formation energies were checked only for 8 interstitial 3d metals in Si, and were 0.43 eV (16%) from measured ones on average, and mostly too low.", "formation_energies": "They are VASP's, all raised by 0.13 eV, which is our DFT code's difference from it on single points at a charge of 0, each with its own elements. That is because VASP's PAW files here are lighter."}, "values": {"host_band_gap_in_HSE06_eV": 4.92, "stable_charges": [2, 1, 0], "further_charges_may_be_stable": true, "transition_levels": [{"charges": "+2/+1", "rests_on": "the carrier's orbital in the distorted cell without it, which avoids self-interaction", "above_valence_band_eV": 0.56, "below_conduction_band_eV": 4.36}, {"charges": "+1/0", "rests_on": "the carrier's orbital in the distorted cell without it, which avoids self-interaction", "above_valence_band_eV": 0.59, "below_conduction_band_eV": 4.34, "kind": "hole localised at the defect"}], "formation_energy_with_fermi_level_at_valence_band_top_eV": {"+2": -1.02, "+1": -0.46, "0": 0.14}, "formation_energy_with_fermi_level_in_mid_gap_eV": 0.14, "growth_for_these_energies": {"favours_the_defect": "most", "chemical_potentials_from_elements_at_0_K_eV": {"Gd": -0.2, "La": 0.0}, "in_equilibrium_with": ["solid Gd₂O₃ from the Materials Project"]}, "unpaired_electrons_outside_4f_shells": {"+2": 0, "+1": 1, "0": 0}, "capture_of_a_carrier": {"charge_before": 1, "captures": "electron", "zero_phonon_line_eV": 4.34, "relaxation_energy_eV": 0.96, "mean_phonon_energy_meV": 43, "huang_rhys_factor": 22.5, "classical_barrier_to_nonradiative_capture_eV": 2.98, "emission_peak_if_radiative_eV": 3.38, "emission_width_at_300_K_eV": 0.58}}, "bader_charges": {"method": "Bader's partition of r²SCAN's density in our DFT code, on VASP's structures and spins, in units of e. They are usually much smaller than formal charges.", "doubt": "For this defect, or for many in silicon, our DFT code warned of the partition, or left some electrons in basins without a nucleus. So all these charges may be far off.", "by_the_cell's_charge": {"+2": {"guest": 2.13, "atom_that_it_replaces": 2.1, "nearest_neighbours": [{"element": "O", "count": 6, "mean_charge": -1.2, "in_the_perfect_crystal": -1.4}]}, "0": {"guest": 2.16, "atom_that_it_replaces": 2.1, "nearest_neighbours": [{"element": "O", "count": 6, "mean_charge": -1.41, "in_the_perfect_crystal": -1.4}]}, "−1": {"guest": 2.15, "atom_that_it_replaces": 2.1, "nearest_neighbours": [{"element": "O", "count": 6, "mean_charge": -1.42, "in_the_perfect_crystal": -1.4}]}}}, "second_code": {"method": "Our DFT code repeated the stable states in r²SCAN as single points on VASP's structures and spins, with its own PAW files and its own energies of the elements. It then searched each for a lower electronic state, with the spin free and the atoms held. The structures, the band edges, any change in a larger supercell and any hydrogen-like estimate are taken from the first calculation, so those aren't checked. For a localised carrier only the closed shell at its structure was repeated, since its energy is taken from that.", "levels_above_valence_band": {"(+2/+1)": {"VASP_eV": 0.56, "dft_eV": 0.6, "difference_as_percent_of_the_gap": 0.7}, "(+1/0)": {"VASP_eV": 0.59, "dft_eV": 0.56, "difference_as_percent_of_the_gap": -0.5}}, "formation_energy_from_the_elements_in_mid_gap": {"VASP_eV": -0.19, "dft_eV": -0.06, "difference_as_percent": 68.6}, "search_by_charge": {"+2": "It found no state more than 0.05 eV lower.", "0": "It found no state more than 0.05 eV lower.", "−1": "It found no state more than 0.05 eV lower."}}}, "HSE06": {"method": {"name": "HSE06 supercell at one k-point, with the atoms relaxed from where r²SCAN left them after a search in PBEsol, and corrected for its size, with r²SCAN's changes of energy in a larger supercell of 160 atoms, with the 4f electrons of Gd held in the core, as many as Gd³⁺ has", "program": "Our DFT code, after the semilocal runs in VASP 6.6.1, with our own scripts for the search, the relaxations and the size correction", "known_error": "As it's run here, against 18 measured levels of s and p elements on a site (13 in Si or Ge), this method was 0.08 eV off on average, or 9% of the gap (36% at worst), and mostly too high, where guessing mid-gap is 32% off. That passed our mark. The tests of the method as it's run here weren't blind: the calculation, and our rules for which values count, were refined after results on those cases had been seen, though nothing was fitted to them. Any level at which the 4f shell of Gd gains or loses an electron is missing, and so is any charge that needs one. It usually binds a localised hole less deeply than the study in r²SCAN does."}, "values": {"host_band_gap_eV": 4.94, "stable_charges": [2, 0, -1], "transition_levels": [{"charges": "+2/0", "above_valence_band_eV": 0.72, "below_conduction_band_eV": 4.22}, {"charges": "0/-1", "above_valence_band_eV": 4.72, "below_conduction_band_eV": 0.23}]}}, "DD-RSH-CAM": {"method": {"name": "DD-RSH-CAM supercell at one k-point, with the atoms relaxed from where r²SCAN left them after a search in PBEsol, and corrected for its size, with r²SCAN's changes of energy in a larger supercell of 160 atoms, with the 4f electrons of Gd held in the core, as many as Gd³⁺ has", "program": "Our DFT code, after the semilocal runs in VASP 6.6.1, with our own scripts for the search, the relaxations and the size correction", "known_error": "As it's run here, against 16 measured levels of s and p elements on a site (13 in Si or Ge), this method was 0.10 eV off on average, or 10% of the gap (42% at worst), and mostly too high, where guessing mid-gap is 31% off. That passed our mark. It gave no value for 2 more. The tests of the method as it's run here weren't blind: the calculation, and our rules for which values count, were refined after results on those cases had been seen, though nothing was fitted to them. Any level at which the 4f shell of Gd gains or loses an electron is missing, and so is any charge that needs one. Localised holes have come out over 1 eV too deep, which for Li in MgO is over 150% of the measured depth."}, "values": {"host_band_gap_eV": 6.22, "stable_charges": [2, 0, -1], "transition_levels": [{"charges": "+2/0", "above_valence_band_eV": 1.7, "below_conduction_band_eV": 4.52}, {"charges": "0/-1", "above_valence_band_eV": 5.63, "below_conduction_band_eV": 0.59}]}}}, "formation_energy_from_the_elements_in_mid_gap": {"about": "The guest comes from its element at 0 K, and any atom that it replaces returns to its own, so no compound limits their chemical potentials. The Fermi level is in the middle of HSE06's gap, and each method has its own lowest charge there. The elements have r²SCAN's structures and magnetic orders in each method, but for weak moments and moves worth under 0.05 eV, and any change that r²SCAN found in a larger supercell is added in each. Unless it's noted otherwise, the r²SCAN and rev-vdW-DF2 values are VASP's, shifted by our DFT code's difference from it on single points in r²SCAN. The HSE06 value comes from the same code and supercells as its levels, with no dispersion forces. The rev-vdW-DF2 value comes from single points in VASP on r²SCAN's structures and spins, at each charge within 0.5 eV of the lowest in r²SCAN. HSE06's and rev-vdW-DF2's formation energies haven't been checked against measurements. HSE06's value rests on elemental La, and a hybrid is poorly suited to a metal with partly filled d bands. The 4f electrons of Gd are held in the core, in the metal too, which may move all these values alike by some tenths of an eV.", "r²SCAN": {"program": "VASP, shifted towards our DFT code", "charge": 0, "energy_eV": -0.06}, "HSE06": {"program": "our DFT code", "charge": 0, "energy_eV": 0.01, "by_charge_with_fermi_level_at_valence_band_top_eV": {"+2": -1.44, "0": 0.01, "−1": 4.72}}, "rev-vdW-DF2": {"program": "VASP, shifted towards our DFT code", "charge": 0, "energy_eV": 0.01}, "agreement": {"on_the_sign": "too near zero to tell", "spread_eV": 0.07}}, "explaining_quantities": {"about": "These are for the first supercell, and the charges that came out stable, except those whose energy is only an estimate. Each functional relaxes from the last one's structure, and stops once it's predicted to gain under 8 meV more (16 in r²SCAN, after its first step), so distances may be a few hundredths of an Å off its own minimum, or still the last one's. One k-point can split bonds that should be equal, by as much as 6% for a soft centre in a narrow gap, and so a splitting of that size doesn't show a real distortion. A guest's move off its site may be false too. Orbitals are Kohn–Sham ones at the supercell's one k-point, which misses the band edges, and count from that functional's own valence-band top with no correction for the cell's charge, so they aren't transition levels. The nearest atoms needn't all be bonded.", "host_band_edges_on_r²SCAN's_structure_with_the_mean_potentials_aligned": {"r²SCAN": {"valence_band_top_eV": 0.0, "conduction_band_bottom_eV": 3.9}, "HSE06": {"valence_band_top_eV": -0.68, "conduction_band_bottom_eV": 4.25}}, "host_static_permittivity_in_r²SCAN_principal_values": [17.3, 17.3, 17.3], "r²SCAN": {"moments_and_shares": "within VASP's atomic spheres", "nearest_atoms_of_the_replaced_atom_Å": {"O": [2.42, 2.42, 2.42, 2.42, 2.5, 2.5]}, "by_charge": {"+2": {"nearest_atoms_Å": {"O": [2.28, 2.28, 2.28, 2.28, 2.31, 2.31]}, "guest_off_its_site_Å": 0.27, "largest_move_of_a_host_atom_Å": 0.99, "the_cell's_moment_μB": 0, "highest_filled_orbital": {"eV": -0.08, "percent_on_the_guest": 0}, "lowest_empty_orbital": {"eV": 3.43, "percent_on_the_guest": 0}}, "+1": {"nearest_atoms_Å": {"O": [2.3, 2.3, 2.32, 2.32, 2.37, 2.39]}, "guest_off_its_site_Å": 0.16, "largest_move_of_a_host_atom_Å": 0.23, "percent_of_the_trapped_carrier_on_the_guest": 0}, "0": {"nearest_atoms_Å": {"O": [2.31, 2.32, 2.34, 2.34, 2.41, 2.41]}, "guest_off_its_site_Å": 0.04, "largest_move_of_a_host_atom_Å": 0.11, "the_cell's_moment_μB": 0, "highest_filled_orbital": {"eV": -0.07, "percent_on_the_guest": 0}, "lowest_empty_orbital": {"eV": 4.16, "percent_on_the_guest": 1}}, "-1": {"is_settled": false, "nearest_atoms_Å": {"O": [2.28, 2.32, 2.35, 2.35, 2.4, 2.42]}, "guest_off_its_site_Å": 0.03, "largest_move_of_a_host_atom_Å": 0.15, "the_cell's_moment_μB": 1, "moment_on_the_guest_μB": 0.0, "highest_filled_orbital": {"eV": 3.47, "percent_on_the_guest": 1}, "lowest_empty_orbital": {"eV": 4.15, "percent_on_the_guest": 1}}}}, "HSE06": {"moments_and_shares": "Hirshfeld's and Voronoi's, in our DFT code", "nearest_atoms_of_the_replaced_atom_Å": {"O": [2.42, 2.42, 2.42, 2.43, 2.5, 2.5]}, "by_charge": {"+2": {"nearest_atoms_Å": {"O": [2.31, 2.31, 2.32, 2.32]}, "guest_off_its_site_Å": 0.27, "largest_move_of_a_host_atom_Å": 0.99, "the_cell's_moment_μB": 0, "highest_filled_orbital": {"eV": -0.08, "percent_on_the_guest": 0}, "lowest_empty_orbital": {"eV": 4.8, "percent_on_the_guest": 0}}, "0": {"nearest_atoms_Å": {"O": [2.33, 2.33, 2.35, 2.36, 2.42, 2.42]}, "guest_off_its_site_Å": 0.04, "largest_move_of_a_host_atom_Å": 0.1, "the_cell's_moment_μB": 0, "highest_filled_orbital": {"eV": -0.08, "percent_on_the_guest": 0}, "lowest_empty_orbital": {"eV": 5.23, "percent_on_the_guest": 0}}, "-1": {"nearest_atoms_Å": {"O": [2.34, 2.37, 2.37, 2.41, 2.43]}, "guest_off_its_site_Å": 0.03, "largest_move_of_a_host_atom_Å": 0.14, "the_cell's_moment_μB": 1, "moment_on_the_guest_μB": 0.0, "highest_filled_orbital": {"eV": 3.94, "percent_on_the_guest": 0}, "lowest_empty_orbital": {"eV": 5.22, "percent_on_the_guest": 0}}}}, "DD-RSH-CAM": {"moments_and_shares": "Hirshfeld's and Voronoi's, in our DFT code", "nearest_atoms_of_the_replaced_atom_Å": {"O": [2.41, 2.41, 2.43, 2.43, 2.49, 2.49]}, "by_charge": {"+2": {"nearest_atoms_Å": {"O": [2.31, 2.31, 2.32, 2.32]}, "guest_off_its_site_Å": 0.26, "largest_move_of_a_host_atom_Å": 1.01, "the_cell's_moment_μB": 0, "highest_filled_orbital": {"eV": -0.08, "percent_on_the_guest": 0}, "lowest_empty_orbital": {"eV": 6.29, "percent_on_the_guest": 0}}, "0": {"nearest_atoms_Å": {"O": [2.34, 2.34, 2.37, 2.37, 2.42, 2.42]}, "guest_off_its_site_Å": 0.03, "largest_move_of_a_host_atom_Å": 0.08, "the_cell's_moment_μB": 0, "highest_filled_orbital": {"eV": -0.09, "percent_on_the_guest": 0}, "lowest_empty_orbital": {"eV": 6.52, "percent_on_the_guest": 1}}, "-1": {"nearest_atoms_Å": {"O": [2.34, 2.37, 2.37, 2.41, 2.43]}, "guest_off_its_site_Å": 0.03, "largest_move_of_a_host_atom_Å": 0.15, "the_cell's_moment_μB": 1, "moment_on_the_guest_μB": 0.0, "highest_filled_orbital": {"eV": 4.37, "percent_on_the_guest": 0}, "lowest_empty_orbital": {"eV": 6.51, "percent_on_the_guest": 0}}}}}, "structure": {"host": {"relaxed_in": "r²SCAN", "relaxed_by": "our DFT code", "cell": {"a": 11.379}, "sites": [["La", "8a", 0, 0, 0], ["La", "24d", 0.2789, 0, 0.25], ["O", "48e", 0.102, 0.1393, 0.6285]], "starting_structure": "a calculated one from the Materials Project"}, "defect_in_r²SCAN": {"supercell_vectors_Å": [[0.0, 0.0, -11.379], [0.0, 11.379, 0.0], [11.379, 0.0, 0.0]], "the_16_nearest_atoms_from_the_guest_by_charge_Å": {"+2": [["O", 0.98, -1.54, -1.36], ["O", 0.97, 1.55, 1.36], ["O", 0.66, -1.44, 1.65], ["O", 0.66, 1.44, -1.65], ["O", -2.19, -0.49, -0.57], ["O", -2.19, 0.49, 0.57], ["La", 2.25, -0.01, 2.86], ["La", 2.25, 0.02, -2.86], ["La", 2.23, -2.86, 0.33], ["La", 2.23, 2.86, -0.33], ["La", -0.53, -2.57, -2.91], ["La", -0.53, 2.57, 2.92], ["O", 3.69, -1.16, 1.26], ["O", 3.69, 1.16, -1.25], ["La", -0.6, -3.17, 2.84], ["La", -0.6, 3.17, -2.84]], "+1": [["O", -1.77, 0.99, 1.09], ["O", 0.78, -1.48, 1.59], ["O", 0.77, 1.39, -1.69], ["O", 1.23, 1.48, 1.29], ["O", -1.74, -1.11, -1.16], ["O", 1.1, -1.59, -1.4], ["La", 2.4, -0.07, 2.78], ["La", 2.39, 2.79, -0.4], ["La", -0.44, 2.44, 2.76], ["La", 2.37, -0.05, -2.9], ["La", 2.37, -2.9, 0.27], ["La", -0.44, -2.6, -2.94], ["O", 3.84, -1.23, 1.18], ["O", 3.84, 1.09, -1.34], ["La", -0.47, 3.11, -2.9], ["La", -0.47, -3.23, 2.77]], "0": [["O", 0.83, 1.43, -1.62], ["O", 0.83, -1.43, 1.62], ["O", -1.68, -1.1, -1.19], ["O", -1.68, 1.1, 1.2], ["O", 1.3, 1.52, 1.35], ["O", 1.31, -1.53, -1.33], ["La", 2.46, 0.01, -2.82], ["La", 2.46, -0.02, 2.83], ["La", 2.46, 2.82, -0.32], ["La", -0.35, -2.49, -2.81], ["La", -0.35, 2.48, 2.83], ["La", 2.47, -2.84, 0.33], ["La", -3.18, 0.01, -2.81], ["La", -3.17, -0.03, 2.82], ["La", -0.37, 3.16, -2.83], ["La", -3.18, -2.82, -0.32]], "-1, not settled": [["O", 0.82, 1.44, -1.56], ["O", 0.84, -1.44, 1.62], ["O", -1.69, 1.1, 1.2], ["O", -1.69, -1.11, -1.19], ["O", 1.29, -1.51, -1.35], ["O", 1.32, 1.53, 1.34], ["La", 2.47, -0.01, 2.82], ["La", 2.46, -2.82, 0.3], ["La", 2.4, 0.09, -2.9], ["La", -0.35, 2.48, 2.81], ["La", 2.46, 2.83, -0.32], ["La", -0.35, -2.49, -2.82], ["La", -3.16, -0.02, 2.83], ["La", -3.19, 0.02, -2.82], ["La", -0.36, -3.16, 2.83], ["La", -3.18, 2.82, 0.32]]}}}, "notes": {"on all the methods": ["Charges from +4 to −2 were calculated, in a supercell of 80 atoms whose images lie 11.4 Å apart. There, at one mean-value k-point, away from Γ, VASP relaxed 82 defect structures with PBEsol, and then, with r²SCAN, the best at each charge that the defect held. A relaxation stops, often at its first step in the second functional, once it is predicted to gain under 4 meV more in the first or 8 meV in the second (16 after its first step), and that gain is counted. One that runs out of steps may have up to 50 meV left. The size correction (after Kumagai and Oba) uses a static permittivity of 17.3. Of the structures in PBEsol, 28 began from random distortions on the reported site, at charges of +2, 0 and −1, and twelve of these came to no usable end. Where PBEsol left other forms near the best there, the lowest few were relaxed in r²SCAN too. That stage found no clearly lower state that is counted. Each of two sites of La had its own search through the charges. The numbers here are for the site La2, on which the defect costs least in r²SCAN, to within 0.1 eV, in mid-gap.", "The 4f electrons of Gd are held in the core, so any band edge, level or trapping that they would bring is left out. Much of the conduction-band bottom lies on La, whose 4f levels r²SCAN misplaces, so the defect's levels are less sure than usual.", "The levels on the other site are only for information, and are from r²SCAN's energies in the first supercell, counted from HSE06's valence-band top. On La1 it costs 0.01 eV more in mid-gap, and has (+2/+1) unsettled at 0.27 eV; (+1/0) at 0.48 eV.", "An electron that might trap itself beside it wasn't sought.", "This Gd has no valence electron left to give once the defect's charge is 0, so at +2 the further holes are on the host's atoms.", "Only the nearest neighbours are listed, so longer bonds may be left out.", "An element's sites are numbered in the order in which the structure lists them.", "Every value leaves out spin–orbit coupling, which in r²SCAN hardly changes the host's gap.", "The host was relaxed with its symmetry kept. On a coarser k-mesh that both codes took, VASP's gap with the supercell's PAW files differs from our DFT code's in HSE06 by +0.018 eV (+0.4%), and in DD-RSH-CAM by −0.001 eV (+0.0%).", "DD-RSH-CAM's share of exact exchange comes from the electronic permittivity in r²SCAN, and wasn't made self-consistent. Fitted to the screening in the random-phase approximation on r²SCAN's bands, its inverse range is 1.35 Å⁻¹.", "The search can still miss a lower structure. In 91 settled defects of a random sample, twelve further random starting structures at each charge that they held lowered the least energy at some Fermi level by over 0.1 eV in 11, in r²SCAN's first supercell. The median of those falls was 0.4 eV (17% of the gap), and the largest 1.9 eV. Counting unstable charges too, 27 of 424 states fell by over 0.1 eV. This record's values include no such further random structures.", "To scale any error here, 0.1 eV is 2% of this crystal's gap in HSE06. The tests and other runs of ours that the methods' notes cite mostly used earlier builds of the programs."], "on r²SCAN": ["Aligned by the mean electrostatic potential, HSE06's valence-band top lies 0.67 eV below r²SCAN's, and its conduction-band bottom 0.35 eV above r²SCAN's, whose gap is 3.90 eV with the supercell's settings. Unless it is said below, a deep level stays put while those edges move, so its depth changes by that edge's shift.", "With r²SCAN, VASP also relaxed the states that are stable or nearly so in a larger supercell, of 160 atoms whose images lie 16.1 Å apart, and corrected them likewise. That changed their energies by +0.05 eV at +2, −0.02 eV at +1 with the hole trapped, 0.00 eV at 0 and +0.01 eV at −1. The results include those changes, while the structures and the relaxation that follows a capture are the first cell's. Any other charge takes the change of the nearest one that was repeated without a trapped carrier. Counting from the valence-band top, the first cell alone gave (+2/0) at 0.60 eV; (0/−1) at 4.60 eV. Not all of that is settled.", "At the level (+1/0) the hole is localised on a single O (one with 1 Gd and 3 La neighbours). Its energy is taken from the orbital that it empties, in the distorted cell with that orbital filled, since r²SCAN would spread it out, and moves with the valence-band top from r²SCAN to HSE06. It isn't clear whether one of its orbitals shifts with a band edge from r²SCAN to HSE06, which leaves its acceptor level (between 4.61 and 4.92 eV above the valence-band top) unsettled.", "At a charge of 0, it has 6 O at 2.31 to 2.41 Å, where La had 6 O at 2.42 to 2.50 Å. At a charge of −1, with one unpaired electron and 77% of the atoms' spin on four La, it has 6 O at 2.28 to 2.42 Å, where La had 6 O at 2.42 to 2.50 Å. At a charge of +2, it has 6 O at 2.28 to 2.31 Å, where La had 6 O at 2.42 to 2.50 Å, and lies 0.3 Å off the site, and 2 O atoms have moved 1.0 Å off their sites, and two O have formed a bond of 1.50 Å. At a charge of +1 the defect has the localised hole. 70% of its orbital is on one O, with 13% in all on two more O nearby. The first O's bond to Gd, of 2.34 Å, lengthens by 0.03 Å, and its 3 bonds to La, of 2.44 to 2.51 Å, lengthen by between 0.15 and 0.17 Å.", "At a charge of +1 the defect can capture an electron from the conduction-band bottom, which frees 4.34 eV. The atoms then move, by 3.1 amu^½ Å in mass-weighted distance, and give 0.96 eV to phonons, so the emission peaks at 3.38 eV. Of that relaxation, 0.31 eV is the correction for the cell's size, mostly for the ions' polarisation beyond it. The motion and its forces are only those within the cell. By the forces that set off that motion, the phonons' mean energy is 43 meV, and so the Huang–Rhys factor is 22. That makes the band 0.48 eV wide at half its height in the cold, and 0.58 eV at 300 K. The two states' parabolas cross 3.0 eV up, which is the classical barrier to capture without light. Any error in HSE06's gap passes into these energies. Stiff modes rule the phonons' mean energy, so the Huang–Rhys factor is a lower bound. This isn't the light of a transition within Gd's own d or f shells, which wasn't calculated. In our tests of an earlier version of this method in GaN, emission peaks were 0.15 to 0.9 eV too low, or 4 to 26% of its gap.", "The energy at a charge of −1 turns on whether one of its orbitals shifts with a band edge from r²SCAN to HSE06, so neither that nor its levels are settled. By this method a hole also traps itself in the perfect crystal, by 0.36 eV, so no more than the rest of its depth binds it to the defect. Whether a charge more negative than 0 is stable isn't known, since that turns on an energy that this method can't give.", "These numbers aren't settled, and are only for information. With the Fermi level at the valence-band top, the formation energy came out at 4.74 eV at a charge of −1. Counted from the valence-band top, the runs put the level (0/−1) at 4.61 eV.", "O₂ is taken as no richer than at 1000 K and 1 bar, and all else is at 0 K. With the Fermi level less than 0.51 eV above the valence-band top its energy is below zero, so it would form until it had pushed the Fermi level back.", "By this method, but for the move of the valence-band top to HSE06's, the last hole at a charge of +2 is bound hardly more deeply, if at all, than one that traps itself in the perfect crystal, which gains 0.36 eV with its self-interaction avoided. So it may belong or pass to the host, and that charge may not be stable. The charge +1 is stable by only 0.01 eV, which is within this method's error, so it may not be stable at all. HSE06 often makes so wide a gap too narrow, by a few tenths of an eV or, in the widest, by over 2 eV, so levels may lie further from one edge or both than is given, and one just inside the true gap may be missed. The edges' error also passes into the formation energies of charged states, and of those with a shallow or localised carrier.", "At a charge of +2, some of the holes are in a bond between the host's own O atoms. In r²SCAN the lowest such bond that we found in the perfect crystal, calculated likewise, has its own level (+2/0) 0.42 eV above the valence-band top. To move two of the defect's holes into one far away would cost 0.31 eV at +2.", "The chemical potentials rest on energies at 0 K in r²SCAN, by our DFT code, of the elements, the host and any competing phases, each relaxed within its symmetry and searched for lower magnetic states in small cells. Those phases were picked from lists of known and predicted crystals by earlier calculations and learned potentials' estimates, so one may have been missed. Unmeasured cells that seem to be only the host with a little of the guest weren't counted.", "The formation energy depends only on the difference between the two chemical potentials, and other pairs may give the same.", "In our DFT code's runs too the 4f electrons of Gd were held in the core, which can put a potential that is counted from the metal some tenths of an eV off.", "Between the charges +2 and 0 this Gd's Bader charge changes by only 0.03 e, so the carriers that make that difference probably lie mostly on the host's atoms."], "on HSE06": ["Our DFT code then relaxed the perfect cell and four of the defect's structures in HSE06, on the same lattice. The perfect cell's atoms moved by up to 0.01 Å, which gained 0.01 eV, and the defect's structures were given the same moves beforehand. The valence-band top and the gap of 4.94 eV are HSE06's by our DFT code for the crystal's own cell, whose atoms were relaxed likewise, but on a k-mesh and with its symmetry kept. That widened the gap by 0.02 eV.", "At each structure's end our DFT code searched for a lower electronic state, with the net spin free. The atoms were held in that search, so it can miss a state that is lower only once they have moved. For the states that count it found none more than 0.03 eV lower.", "With r²SCAN, VASP also relaxed the states that are stable or nearly so in a larger supercell, of 160 atoms whose images lie 16.1 Å apart, and corrected them likewise. That changed their energies by +0.05 eV at +2, −0.02 eV at +1, 0.00 eV at 0 and +0.01 eV at −1. HSE06 wasn't run in that cell, and its energies at those charges are given the same changes. Any other charge takes the change of the nearest one that was repeated without a trapped carrier. Where its own hole is spread and not trapped, that state takes the change of the one without it.", "As the Fermi level rises through the gap, the defect's charge goes from +2 to 0, then −1. (+2/0) lies 0.72 eV above the valence-band top and 4.22 eV below the conduction-band bottom. It takes more than one electron at once (negative U), and there the charge +1 lies 0.41 eV higher. (0/−1) lies 4.72 eV above the valence-band top and 0.23 eV below the conduction-band bottom.", "Counting from the valence-band top, the study from r²SCAN's energies, in HSE06's gap of 4.92 eV on r²SCAN's structure, has (+2/+1) at 0.56 eV; (+1/0) at 0.59 eV; (0/−1) at 4.61 eV. That study's energy at a charge of +1 isn't plain r²SCAN's, whose self-interaction tends to spread a carrier. The trapped hole's energy is taken from its orbital, as calculated in the same structure without that carrier. Not all of that study's levels are settled.", "At a charge of 0, it has 6 O at 2.33 to 2.42 Å, where La had 6 O at 2.42 to 2.50 Å.", "The defect's own relaxation in HSE06 gained 0.04 eV at +2, 0.03 eV at +1, 0.03 eV at 0 and 0.02 eV at −1. With self-interaction taken out, the study in r²SCAN traps a hole 0.59 eV from the valence-band top, at a charge of +1. Methods can differ by half an eV or more on such a carrier, even on one structure.", "The following capture's numbers are only for information, and aren't settled, since one of its two states isn't counted as stable. At a charge of +2 the defect can capture an electron from the conduction-band bottom, which frees 3.82 eV. Of that relaxation, 0.29 eV is the correction for the cell's size, mostly for the ions' polarisation beyond it. The motion and its forces are only those within the cell. By the forces that set off that motion, the phonons' mean energy is 38 meV, and so the Huang–Rhys factor is 94. That makes the band 0.86 eV wide at half its height in the cold, and 1.09 eV at 300 K. The two states' parabolas cross 0.00 eV up, which is the classical barrier to capture without light. Any error in HSE06's gap passes into these energies. This capture is at the level (+2/+1), 1.13 eV above the valence-band top and 3.82 eV below the conduction-band bottom. That isn't among the levels above, since the state at a charge of +1 misses being stable by 0.41 eV where it comes nearest. In that state, with one unpaired electron and 77% of the atoms' spin on one O, it has 6 O at 2.31 to 2.40 Å, where La had 6 O at 2.42 to 2.50 Å.", "In the study in r²SCAN, but for the move of the valence-band top to HSE06's, the last hole at a charge of +2 is bound hardly more deeply, if at all, than one that traps itself in the perfect crystal, which gains 0.36 eV with its self-interaction avoided. So it may belong or pass to the host, and that charge may not be stable. HSE06 often makes so wide a gap too narrow, by a few tenths of an eV or, in the widest, by over 2 eV, so levels may lie further from one edge or both than is given, and one just inside the true gap may be missed.", "At a charge of +2, some of the holes are in a bond between the host's own O atoms. In HSE06 the lowest such bond that we found in the perfect crystal, calculated likewise, has its own level (+2/0) 0.59 eV above the valence-band top. To move two of the defect's holes into one far away would cost 0.26 eV at +2."], "on DD-RSH-CAM": ["Our DFT code then relaxed the perfect cell and four of the defect's structures in DD-RSH-CAM, on the same lattice. The perfect cell's atoms moved by up to 0.01 Å, which gained 0.02 eV, and the defect's structures were given the same moves beforehand. The valence-band top and the gap of 6.22 eV are DD-RSH-CAM's by our DFT code for the crystal's own cell, whose atoms were relaxed likewise, but on a k-mesh and with its symmetry kept. That widened the gap by 0.03 eV. DD-RSH-CAM's share of exact exchange falls from 100% at short range to 25% at long range, which is the inverse of the crystal's electronic permittivity, and is half way between at 0.4 Å.", "At each structure's end our DFT code searched for a lower electronic state, with the net spin free. The atoms were held in that search, so it can miss a state that is lower only once they have moved. For the states that count it found none more than 0.03 eV lower.", "With r²SCAN, VASP also relaxed the states that are stable or nearly so in a larger supercell, of 160 atoms whose images lie 16.1 Å apart, and corrected them likewise. That changed their energies by +0.05 eV at +2, −0.02 eV at +1, 0.00 eV at 0 and +0.01 eV at −1. DD-RSH-CAM wasn't run in that cell, and its energies at those charges are given the same changes. Any other charge takes the change of the nearest one that was repeated without a trapped carrier. Where its own hole is spread and not trapped, that state takes the change of the one without it.", "As the Fermi level rises through the gap, the defect's charge goes from +2 to 0, then −1. (+2/0) lies 1.70 eV above the valence-band top and 4.52 eV below the conduction-band bottom. It takes more than one electron at once (negative U), and there the charge +1 lies 0.17 eV higher. (0/−1) lies 5.63 eV above the valence-band top and 0.59 eV below the conduction-band bottom.", "Counting from the valence-band top, the study from r²SCAN's energies, in HSE06's gap of 4.9 eV, has (+2/+1) at 0.56 eV; (+1/0) at 0.59 eV; (0/−1) at 4.61 eV. That puts (+2/+1) 4.36 eV, (+1/0) 4.34 eV and (0/−1) 0.32 eV below HSE06's conduction-band bottom. That study's energy at a charge of +1 isn't plain r²SCAN's, whose self-interaction tends to spread a carrier. The trapped hole's energy is taken from its orbital, as calculated in the same structure without that carrier. Not all of that study's levels are settled.", "At a charge of 0, it has 6 O at 2.34 to 2.42 Å, where La had 6 O at 2.41 to 2.49 Å.", "The defect's own relaxation in DD-RSH-CAM gained 0.09 eV at +2, 0.08 eV at +1, 0.04 eV at 0 and 0.03 eV at −1. With self-interaction taken out, the study in r²SCAN traps a hole 0.59 eV from the valence-band top, at a charge of +1. Methods can differ by half an eV or more on such a carrier, even on one structure.", "The following capture's numbers are only for information, and aren't settled, since one of its two states isn't counted as stable. At a charge of +2 the defect can capture an electron from the conduction-band bottom, which frees 4.35 eV. Its luminescence isn't settled, since a carrier has a wide orbital, which in so small a cell gains too much by exchange with itself, so these numbers are only for information. The atoms then move, by 6.4 amu^½ Å in mass-weighted distance, and give 3.95 eV to phonons, so the emission peaks at 0.40 eV. Of that relaxation, 0.28 eV is the correction for the cell's size, mostly for the ions' polarisation beyond it. The motion and its forces are only those within the cell. By the forces that set off that motion, the phonons' mean energy is 24 meV, and so the Huang–Rhys factor is 165. That makes the band 0.72 eV wide at half its height in the cold, and 1.10 eV at 300 K. The two states' parabolas cross 0.01 eV up, which is the classical barrier to capture without light. Any error in DD-RSH-CAM's gap passes into these energies. This capture is at the level (+2/+1), 1.87 eV above the valence-band top and 4.35 eV below the conduction-band bottom. That isn't among the levels above, since the state at a charge of +1 misses being stable by 0.17 eV where it comes nearest. In that state, with one unpaired electron and 87% of the atoms' spin on one O, it has 6 O at 2.30 to 2.43 Å, where La had 6 O at 2.41 to 2.49 Å.", "In the study in r²SCAN, but for the move of the valence-band top to HSE06's, the last hole at a charge of +2 is bound hardly more deeply, if at all, than one that traps itself in the perfect crystal, which gains 0.36 eV with its self-interaction avoided. So it may belong or pass to the host, and that charge may not be stable. In our tests on oxides of Zn, Cd or main-group metals, DD-RSH-CAM's gap was usually wider than the measured one, in nine of them by 0.7 eV on average. So this gap may be too wide, and levels may lie nearer one edge or both than is given.", "At a charge of +2, some of the holes are in a bond between the host's own O atoms. In DD-RSH-CAM the lowest such bond that we found in the perfect crystal, calculated likewise, has its own level (+2/0) 1.57 eV above the valence-band top. To move two of the defect's holes into one far away would cost 0.27 eV at +2."]}, "run_times": ["HSE06 single point, with a search for lower states, in our DFT code (80 atoms): 20 s on one H100.", "HSE06 relaxation, with a search for lower states, in our DFT code (80 atoms): 20 s on one H100.", "HSE06 band edges of the host in our DFT code (40 atoms): 65 s on 16 vCPUs (Intel Xeon).", "HSE06 relaxation of the host's own cell in our DFT code (40 atoms): 213 s on 8 vCPUs (Intel Xeon).", "HSE06 band edges of the host in our DFT code (40 atoms): 107 s on 8 vCPUs (AMD EPYC).", "HSE06 relaxation, with a search for lower states, in our DFT code, 5 runs (80 atoms): 2,000 to 4,065 s each on 8 vCPUs (AMD EPYC, Intel Xeon).", "DD-RSH-CAM single point, with a search for lower states, in our DFT code, 2 runs (80 atoms): 868 to 1,795 s each on 8 vCPUs (AMD EPYC).", "DD-RSH-CAM relaxation, with a search for lower states, in our DFT code, 6 runs (80 atoms): 792 to 11,033 s each on 8 vCPUs (AMD EPYC, Intel Xeon).", "DD-RSH-CAM band edges of the host in our DFT code (40 atoms): 56 s on 16 vCPUs (AMD EPYC).", "DD-RSH-CAM relaxation of the host's own cell in our DFT code (40 atoms): 200 s on 8 vCPUs (AMD EPYC).", "DD-RSH-CAM band edges of the host in our DFT code (40 atoms): 292 s on 8 vCPUs (Intel Xeon).", "HSE06 single point, with a search for lower states, in our DFT code (80 atoms): 933 s on 8 vCPUs (AMD EPYC).", "HSE06 single point of a reference in our DFT code, 2 runs (2 to 4 atoms): 27 to 67 s each on 8 vCPUs (AMD EPYC).", "r²SCAN single point, with a search for lower states, in our DFT code, 5 runs (80 atoms): 102 to 275 s each on 8 vCPUs (AMD EPYC, Intel Xeon).", "r²SCAN single point of a reference in our DFT code, 2 runs (2 to 4 atoms): 5 to 6 s each on 8 vCPUs (AMD EPYC)."]}